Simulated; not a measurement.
{"formula": "VCrP", "space_group": "Ima2", "property": "magnetic ground state among collinear orders", "method": {"name": "r²SCAN", "program": "dft", "known_error": "On metals of V to Ni other than oxides and halides in our tests, it told rightly whether a magnet has a net moment or is an antiferromagnet in 82 of 96, made strong magnets' net moments 14% too large on average, and gave moments to 13 of 22 that have no magnetic order. Its competing phases and elements may have used any of our builds. Put on one zero, their energies agreed within 0.13 meV per atom in nine of ten, but about one magnetic run in fifty ended in another state."}, "notes": ["The moments are spins alone, and a site's is that within a sphere whose radius is about 0.4 of its atom's shortest bond.", "A label such as V1 counts that element's sites, in the structure's order.", "Moments that are too large can reverse the polarisation's sign, as they do in iron.", "r²SCAN puts the magnetic metals Cr, Fe and Co too low in energy beside many of their compounds, so one that has been made can seem unstable, most of all where that element is among its competing phases.", "In our tests r²SCAN made most magnetic metals' net moments too large, a few by over half. A weak moment can be several times too large, and even a large one may not be real."], "caution": "Some of these results are doubtful; see the notes after them.", "values": {"magnetic_order": "ferrimagnetic", "kind_of_order_is_decided_in_this_method": false, "net_moment_μB_per_formula_unit": 0.05, "magnetisation_T": 0.016, "site_moments_μB": {"V1": -0.2, "V2": -0.48, "V3": -0.25, "Cr1": -0.48, "Cr2": 0.75}, "spin_polarisation_at_fermi_level_percent": -25, "list_of_orders": [{"order": "the ground state's order (spins opposed in all of the Cr2–V2 pairs at 2.71 Å and none of the Cr1–V2 pairs at 2.81 Å)", "energy_meV_per_magnetic_atom": 0}, {"order": "spins opposed in all of the Cr2–V2 pairs at 2.71 Å and all of the Cr1–V2 pairs at 2.81 Å", "energy_meV_per_magnetic_atom": 3.3}, {"order": "no moments", "energy_meV_per_magnetic_atom": 4.9}]}, "structure": {"cell": {"a": 6.469, "b": 10.69, "c": 6.191}, "sites": [["V", "4b", 0.25, 0, 0], ["V", "4b", 0.25, 0.213, 0.3926], ["V", "4b", 0.25, 0.6988, 0.8948], ["Cr", "4a", 0, 0, 0.3406], ["Cr", "8c", 0.0304, 0.6265, 0.2235], ["P", "4b", 0.25, 0.0203, 0.5976], ["P", "8c", 0.0012, 0.6664, 0.5971]], "relaxed_in": "r²SCAN", "starting_structure": "a calculated one from the Alexandria database"}, "ground_state": {"method": "r²SCAN", "program": "dft", "energy_above_hull_meV_per_atom": 15}, "notes_on_the_results": {"notes": ["Another order lies about as low in the rougher runs, and the net moment is small, so the kind of order isn't decided.", "By their coarse meshes of k-points, the list's energies can be several meV off.", "The polarisation is averaged over about 0.1 eV, and is negative since it favours the minority spin.", "Spins are opposed in all of the Cr2–V2 pairs at 2.71 Å and in none of the Cr2–Cr2 pairs at 2.73 Å. DFT often gives a metal weak moments that the real one lacks, so this one's may not be real.", "This is the lowest state found from 55 collinear starts. The list's distances and energies, per magnetic atom, are from rougher runs with fewer k-points, on the structure relaxed from parallel spins. Some spins of a parallel start turned over by themselves, so there is no relaxed parallel state to compare with. The atoms that count as magnetic here are 1/3 of the V and all of the Cr."]}}